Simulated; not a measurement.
{"formula": "Pr2Zn5Pb", "space_group": "Cmcm", "property": "Bader charges", "method": {"name": "r²SCAN, with Bader's analysis of the density", "program": "our DFT code", "known_error": "In our tests on ten compounds of lanthanides with 4f in the core, our DFT code's charge on the lanthanide was 0.03 to 0.08 e higher than VASP's, and no other element's differed by more."}, "notes": ["Sites are numbered by element in the order of the structure's list, and are given only where an element's atoms differ by 0.05 e or more.", "A Bader charge is not an oxidation state: in a salt it's usually smaller, and in an alloy it also counts how the atoms share the space.", "Our own script averages the atoms' charges, and gives any maximum of the density on a bond between two like atoms of a non-metal or metalloid to those atoms.", "Electrons between the atoms, as in an electride, count as an atom's unless the density has a maximum there.", "The values leave out spin–orbit coupling.", "The remaining notes are on the crystal's structure and ground state.", "Pr is calculated as trivalent, with its 4f electrons held in the core, so their moment and levels are left out. Its PAW file is pslibrary's, regenerated with an added f projector that was set by agreement with VASP.", "The ground state's values with spin–orbit coupling are our DFT code's without it, plus the changes that VASP finds in r²SCAN, since our DFT code can't add it with our PAW files that hold 4f electrons in the core."], "values": {"mean_charges_e": {"Pr": 1.45, "Zn": -0.34, "Pb": -1.18}, "charges_of_unlike_sites_e": {"Zn1": -0.15, "Zn2": -0.44, "Zn3": -0.35}, "mean_basin_volumes_Å3": {"Pr": 22.2, "Zn": 18.4, "Pb": 33.6}}, "structure": {"cell": {"a": 4.468, "b": 16.715, "c": 9.11}, "sites": [["Pr", "4a", 0, 0, 0], ["Pr", "4c", 0, 0.2053, 0.25], ["Zn", "4c", 0, 0.3917, 0.25], ["Zn", "8f", 0, 0.1852, 0.6099], ["Zn", "8f", 0, 0.341, 0.5129], ["Pb", "4c", 0, 0.5542, 0.25]], "relaxed_in": "r²SCAN", "starting_structure": "a measured one from the Crystallography Open Database"}, "ground_state": {"method": "r²SCAN", "program": "our DFT code", "energy_above_hull_meV_per_atom": 6, "magnetic_order_without_4f_moments": "none"}, "run_times": {"this_property": ["Our DFT code, r²SCAN single point with Bader charges (16 atoms, 270 k-points): 26 s on 16 vCPUs (AMD EPYC)."]}}